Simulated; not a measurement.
{"formula": "Bi2CdS4", "space_group": "C2/m", "property": "the gap and the moments in HISS, a hybrid with two range separations", "method": {"name": "a middle-range hybrid, starting from the crystal as relaxed in r²SCAN+rVV10", "program": "dft", "run_in": "HISS", "in_general": "HISS has exact exchange only at middle range (Lucero et al., 2012). Spin–orbit coupling and zero-point motion are left out. Allowing for those, in our tests it usually beat HSE06 in main-group semiconductors above 1.5 eV (tetrahedral ones mostly within 0.3), copper and silver halides, and wide-gap ionic crystals, though there it stays too narrow. Narrower gaps were too wide, and transition-metal oxides' by up to 3 eV. The DFT code gives the levels and the moments, and our own scripts find the band edges among them.", "caveats": ["Spin–orbit coupling, which is left out, may narrow this gap. In our tests on 266 insulators with bismuth, pooled over methods from PBE and r²SCAN to hybrids and G₀W₀, it took 0.45 eV off the gap in the median, and up to 1.7.", "The authors of HISS fitted its three parameters partly to the band gaps of a small set of solids, and this crystal may have been among them."]}, "notes": ["The DFT code calculated the crystal as relaxed in r²SCAN+rVV10, with no atom moved, in HISS, which has exact exchange only at middle range, on PBE: at most 36%, where two electrons are 0.8 Å apart, and none where they meet or are far apart."], "values": {"band_gap_by_HISS_in_eV": 2.26, "excess_of_the_least_direct_gap_over_the_band_gap_by_HISS_in_eV": 0.17}, "structure": {"cell": {"a": 13.032, "b": 3.976, "c": 14.695, "beta": 116.31}, "sites": [["Bi", "4i", 0.2157, 0, 0.3683], ["Bi", "4i", 0.3485, 0, 0.1414], ["Cd", "2a", 0, 0, 0], ["Cd", "2c", 0, 0, 0.5], ["S", "4i", 0.0054, 0, 0.1762], ["S", "4i", 0.1761, 0, 0.6828], ["S", "4i", 0.3348, 0, 0.9573], ["S", "4i", 0.3933, 0, 0.5565]], "relaxed_in": "r²SCAN+rVV10", "starting_structure": "a calculated one from the Open Quantum Materials Database"}, "notes_on_the_results": {"notes": ["Band gap (HISS): 2.26 eV, indirect, from a point near k = (0.01, 0.19, 0.01) to a point near k = (0.67, 0, 0). The least direct gap is 2.42 eV, at a point near k = (0.67, 0, 0). Spin–orbit coupling, which is left out, may narrow this gap. In our tests on 266 insulators with bismuth, pooled over methods from PBE and r²SCAN to hybrids and G₀W₀, it took 0.45 eV off the gap in the median, and up to 1.7. r²SCAN+rVV10's own gap is 1.62 eV, and its least direct gap is 1.78 eV. Here k is in the reciprocal axes of the conventional cell."]}, "run_times": {"this_calculation": ["HISS single point with band energies (14 atoms, 36 k-points, bands at 12 k-points): 3.2 min on 16 vCPUs (AMD EPYC)."]}}